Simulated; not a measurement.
{"formula": "Rb3SbH2", "space_group": "P-1", "property": "Bader charges", "method": {"name": "r²SCAN+rVV10, with Bader's analysis of the density", "program": "our DFT code", "known_error": "In our tests on over 100 crystals, our DFT code's and VASP's mean charges of an element differed by 0.01 e in the median, and by about 0.3 e at most, in perchlorates, where our DFT code's match a calculation with all the electrons."}, "notes": ["Sites are numbered by element in the order of the structure's list, and are given only where an element's atoms differ by 0.05 e or more.", "A Bader charge is not an oxidation state: in a salt it's usually smaller, and in an alloy it also counts how the atoms share the space.", "Our own script averages the atoms' charges, and gives any maximum of the density on a bond between two like atoms of a non-metal or metalloid to those atoms.", "The values leave out spin–orbit coupling.", "The remaining notes are on the crystal's structure and ground state.", "The gap in r²SCAN+rVV10 is typically 20 to 30% too narrow, by our tests."], "structure": {"cell": {"a": 4.889, "b": 5.752, "c": 13.694, "alpha": 93.73, "beta": 90.34, "gamma": 89.98}, "sites": [["Rb", "2i", 0.2465, 0.2638, 0.0926], ["Rb", "2i", 0.2488, 0.7891, 0.39], ["Rb", "2i", 0.2521, 0.6899, 0.6476], ["Sb", "2i", 0.2478, 0.2193, 0.8176], ["H", "2i", 0.2498, 0.277, 0.4678], ["H", "2i", 0.3955, 0.776, 0.1823]], "relaxed_in": "r²SCAN+rVV10", "starting_structure": "a calculated one from the Alexandria database"}, "values": {"mean_charges_e": {"Rb": 0.74, "Sb": -1.02, "H": -0.6}, "charges_of_unlike_sites_e": {"H1": -0.78, "H2": -0.43}, "mean_basin_volumes_Å3": {"Rb": 32.2, "Sb": 61.5, "H": 16.5}}, "ground_state": {"method": "r²SCAN+rVV10", "program": "our DFT code", "energy_above_hull_meV_per_atom": 26, "magnetic_order": "none"}, "run_times": {"this_property": ["Our DFT code, r²SCAN+rVV10 single point with Bader charges (12 atoms, 100 k-points): 16 s on 16 vCPUs (Intel Xeon)."]}}